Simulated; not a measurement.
{"formula": "Ca3InP3", "space_group": "Pnma", "property": "point defect", "of": {"defect": "interstitial In"}, "method": {"name": "r²SCAN supercell at one k-point, searched from several starting structures in PBEsol, corrected for its size, and set against HSE06's band edges", "program": "VASP 6.6.1, with our DFT code for the band edges and the permittivity, and pydefect 0.10.1 for the correction"}, "notes": ["Charges from +3 to −3 were calculated, in a supercell of 84 atoms whose images lie 12.1 Å apart. There, at one mean-value k-point, away from Γ, VASP relaxed 21 defect structures with PBEsol, and then, with r²SCAN, the best at each charge that the defect held. A relaxation stops, often at its first step in the second functional, once it is predicted to gain under 4 meV more in the first or 8 meV in the second, and that gain is counted. One that runs out of steps may have up to 50 meV left. The size correction (after Kumagai and Oba) uses a static permittivity of 16 to 22 by axis.", "The remaining notes are on the crystal's structure and ground state.", "The gap in r²SCAN is typically 20 to 30% too narrow, by our tests."], "caution": "Some of these results are doubtful; see the notes after them.", "values": {"host_band_gap_eV": 1.68, "stable_charges": null, "transition_levels": [{"charges": "+3/+2", "above_valence_band_eV": null, "below_conduction_band_eV": null}, {"charges": "+2/+1", "above_valence_band_eV": null, "below_conduction_band_eV": null}, {"charges": "+1/0", "above_valence_band_eV": 1.43, "below_conduction_band_eV": 0.24}, {"charges": "0/-1", "above_valence_band_eV": null, "below_conduction_band_eV": null}, {"charges": "-1/-2", "above_valence_band_eV": null, "below_conduction_band_eV": null}, {"charges": "-2/-3", "above_valence_band_eV": 1.53, "below_conduction_band_eV": 0.15}], "formation_energy_with_fermi_level_at_valence_band_top_eV": {"+3": -0.32, "+2": null, "+1": 1.71, "0": 3.14, "-1": null, "-2": 6.15, "-3": 7.67}, "formation_energy_with_fermi_level_in_mid_gap_eV": null, "growth_for_these_energies": {"favours_the_defect": "most", "chemical_potentials_from_elements_at_0_K_eV": {"In": -0.07}, "in_equilibrium_with": ["solid CaIn₂P₂ from the Materials Project", "solid CaIn₂ from the Materials Project"]}, "opposite_growth": {"chemical_potentials_from_elements_at_0_K_eV": {"In": -0.45}, "in_equilibrium_with": ["solid CaP from the Materials Project"], "adds_to_formation_energy_eV": 0.37}, "unpaired_electrons": {"+3": 0, "+2": 1, "+1": null, "0": 1, "-1": 0, "-2": 1, "-3": 0}}, "structure": {"cell": {"a": 12.064, "b": 4.145, "c": 13.512}, "sites": [["Ca", "4c", 0.0665, 0.25, 0.1016], ["Ca", "4c", 0.2698, 0.25, 0.2896], ["Ca", "4c", 0.3471, 0.25, 0.0053], ["In", "4c", 0.0508, 0.25, 0.7], ["P", "4c", 0.0511, 0.25, 0.367], ["P", "4c", 0.1028, 0.25, 0.8865], ["P", "4c", 0.2526, 0.25, 0.6287]], "relaxed_in": "r²SCAN", "starting_structure": "a calculated one from the Materials Project"}, "ground_state": {"method": "r²SCAN", "program": "our DFT code", "energy_above_hull_meV_per_atom": 0, "magnetic_order": "none"}, "notes_on_the_results": {"notes": ["Aligned by the mean electrostatic potential, HSE06's valence-band top lies 0.25 eV below r²SCAN's, and its conduction-band bottom 0.11 eV above r²SCAN's, whose gap is 1.31 eV with the supercell's settings. Unless it is said below, a deep level stays put while those edges move, so its depth changes by that edge's shift.", "The charges' crossing (+3/+1) lies 1.01 eV above the valence-band top.", "At a charge of +3, it has 4 P at 2.48 to 2.80 Å and 1 Ca at 3.00 Å. At a charge of +1, it has 3 P at 2.55 to 2.61 Å and 3 Ca at 2.89 to 2.97 Å. At a charge of 0, with one unpaired electron and 39% of the atoms' spin on one In, it has 3 P at 2.59 to 2.65 Å and 4 Ca at 2.98 to 3.06 Å. At a charge of −2, with one unpaired electron and 49% of the atoms' spin on one In, it has 2 In at 2.71 Å and 4 Ca at 2.95 to 3.19 Å, and one P atom has moved 3.7 Å away from it. At a charge of −3, it has 2 In at 2.67 Å and 4 Ca at 2.93 to 3.15 Å, and one P atom has moved 3.7 Å away from it. At a charge of +2 the defect has the localised electron. 25% of its orbital is on one In, with 16% in all on two P and 8% on another In, up to 5.0 Å away. The first In's 4 bonds to P, of 2.48 to 2.80 Å, lengthen by between 0.03 and 0.35 Å.", "At a charge of −1 it or the atoms near it can rearrange, but the best such structure that was found misses being stable by 0.61 eV where it comes nearest: it has 1 In at 2.59 Å, 3 P at 2.67 to 2.85 Å and 5 Ca at 2.86 to 3.34 Å.", "From its element at 0 K, whatever else that would form, it costs 0.07 eV less.", "The following capture's numbers are only for information, and aren't settled, since the energy of one of its two charges isn't. At a charge of +2 the defect can capture a hole from the valence-band top, which frees 0.91 eV. The atoms then move, by 3.2 amu^½ Å in mass-weighted distance, and give 0.35 eV to phonons, so the emission peaks at 0.56 eV. Of that relaxation, 0.08 eV is the correction for the cell's size, mostly for the ions' polarisation beyond it. The motion and its forces are only those within the cell. By the forces that set off that motion, the phonons' mean energy is 29 meV, and so the Huang–Rhys factor is 12. That makes the band 0.24 eV wide at half its height in the cold, and 0.33 eV at 300 K. The two states' parabolas cross 0.23 eV up, which is the classical barrier to capture without light. Any error in HSE06's gap passes into these energies.", "The spin isn't settled, since with two unpaired electrons the charge of +1 lies only about 0.09 eV higher than with none. That near the conduction-band bottom, and at so high a charge, (−2/−3) may not lie in the gap at all, given the error of the correction for the cell's size.", "At a charge of +2 the electron is loosely trapped. In our tests such ones came out up to 1.1 eV deeper than in HSE06, so that charge's energy and levels aren't settled. The closed shell at a charge of −1 came out unstable beside a stable open one, from whose structure it wasn't started. So a lower form or spin of it may have been missed, and its energy and levels aren't settled. That charge may be the lowest in mid-gap, so the energy there isn't settled.", "These numbers aren't settled, and are only for information. The charges that came out stable are +3, +2, +1, 0, −2 and −3. With the Fermi level at the valence-band top, the formation energy came out at 0.59 eV at a charge of +2 and 5.25 eV at −1. A localised carrier's energy is from an orbital of the distorted cell without it, and moves with its band edge from r²SCAN to HSE06. Counted from the valence-band top, the runs put the level (+3/+2) at 0.91 eV, the level (+2/+1) at 1.12 eV and the level (0/−2) at 1.50 eV. In mid-gap the formation energy came out at 2.19 eV.", "With the Fermi level less than 0.11 eV above the valence-band top its energy is below zero, so it would form until it had pushed the Fermi level back.", "Each charge's spin was chosen at a k-point that splits degenerate levels, and in PBEsol unless another came close there, so a higher one may be the true one. Only its likeliest places were calculated, so a lower one may have been missed. At a charge of −2 and −3 it has pushed one P so far that it may have taken that atom's site, and left that atom as the interstitial. The two may then cost less apart. Only the nearest neighbours are listed, so longer bonds may be left out."], "on_the_method": {"known_error": "This sort of defect wasn't checked systematically, but donors' levels deeper than 0.1 eV were 0.4 eV from measured ones on average, and anion vacancies' 0.6 eV; formation energies were 0.5 eV off for Schottky and Frenkel pairs, nearly all in halides, and a like calculation of neutral oxygen vacancies was 0.8 eV off."}}, "run_times": {"this_property": ["Our DFT code, r²SCAN single point (28 atoms, 20 k-points): 23 s on 4 vCPUs (Intel Xeon 6975P-C).", "Our DFT code, HSE06 single point with band energies (28 atoms, 12 k-points, bands at 1 k-point): 2.0 min on 32 vCPUs (Intel Xeon).", "Our DFT code, r²SCAN single point with band energies (28 atoms, 32 k-points, bands at 4 k-points): 13 s on 16 vCPUs (Intel Xeon).", "Our DFT code, r²SCAN DFPT Γ-point phonons, permittivity and Born charges with their ground state (28 atoms, 40 k-points, 176-point k-mesh for the density and further k-points of its own for the field's response): 7.5 min on 16 vCPUs (AMD EPYC).", "pydefect, finite-size charge corrections, 33 runs: 2 to 4 s each on 4 vCPUs (AMD EPYC), summing to 79 s.", "Its runs, timed or not, include those on the perfect crystal, and any on an element, but not those behind its hull of competing phases."]}}